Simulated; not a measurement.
{"formula": "Rb3Sc2TiTe6", "space_group": "C2/m", "property": "effective masses", "method": {"name": "r²SCAN+rVV10 without spin–orbit coupling or phonons, as the bare bands' conductivity masses, averaged over each edge's carriers at 300 K", "program": "The DFT code and BoltzTraP2 26.3.1", "known_error": "We have no test on magnets or on bands as narrow as its holes', whose masses depend strongly on the functional, and whose real carriers often hop as small polarons."}, "notes": ["A carrier's mass is the harmonic mean over directions.", "The distance to the next band is the least at one k-point, among the states within 0.1 eV of the edge.", "The masses are averaged over magnetic domains.", "Spin–orbit coupling on its heavy atoms can change the masses markedly.", "The moments are held in their order, which a real crystal may have lost at 300 K. Another order, even of nearly the same energy, can halve or double a heavy mass.", "The remaining notes are on the crystal's structure and ground state.", "The ground state leaves out spin–orbit coupling, which may narrow its gap.", "Without a U, the gap in r²SCAN+rVV10 of a compound with moments on an open d shell can be several times too narrow.", "r²SCAN+rVV10 can choose the wrong magnetic order, or give one to a crystal that really has none."], "caution": "Some of these results are doubtful; see the notes after them.", "structure": {"cell": {"a": 7.386, "b": 12.796, "c": 8.734, "beta": 106.36}, "sites": [["Rb", "2a", 0, 0, 0], ["Rb", "4g", 0, 0.3311, 0], ["Sc", "4h", 0, 0.1667, 0.5], ["Ti", "2d", 0, 0.5, 0.5], ["Te", "4i", 0.2365, 0, 0.6898], ["Te", "8j", 0.2267, 0.3367, 0.6893]], "relaxed_in": "r²SCAN+rVV10", "starting_structure": "a calculated one from the Alexandria database"}, "values": {"electron_mass_mₑ": 2.9, "electron_masses_by_direction_mₑ": {"along b": 2.0, "at 3° from a": 2.4, "at 3° from the normal to the ab plane": 7.8}, "electron_density_of_states_mass_mₑ": 5.4, "effective_density_of_conduction_states_at_300_K_per_cm3": 3.2e+20, "distance_to_the_next_conduction_band_of_its_spin_eV": 0.0, "hole_mass_mₑ": 8.9, "hole_masses_by_direction_mₑ": {"along b": 4.5, "at 5° from a": 12, "at 5° from the normal to the ab plane": 36}, "hole_density_of_states_mass_mₑ": 7.4, "effective_density_of_valence_states_at_300_K_per_cm3": 5.1e+20, "distance_to_the_next_valence_band_of_its_spin_eV": 0.28}, "ground_state": {"method": "r²SCAN+rVV10", "program": "dft", "energy_above_hull_meV_per_atom": 18, "magnetic_order": "antiferromagnetic"}, "notes_on_the_results": {"notes": ["The gap of these bands, 0.62 eV, is well under HSE06's, 1.42, but HSE06 can overstate the gaps of such compounds, so either may be the nearer.", "The magnetic cell is twice as large as the crystal's primitive cell. That folds the bands, so the next band can be the same one, brought from another wavevector.", "The remaining notes are on the crystal's structure and ground state.", "In its magnetic order, a distortion strains the crystal by up to 0.2% and shifts atoms by up to 0.02 Å, which is averaged out in the structure that is given."]}, "run_times": {"this_property": ["r²SCAN+rVV10 single point with band energies, 6 runs (24 atoms, 60 k-points, spin-polarised): from 2.4 min (bands at 1 k-point) to 9.7 min (bands at 283 k-points) on 16 vCPUs, summing to 38 min.", "BoltzTraP2, band interpolation and Boltzmann transport (24 atoms, 14 bands, 567 irreducible k-points): 6 s on 4 vCPUs (Intel Xeon).", "Together these used 10 vCPU-hours."]}}